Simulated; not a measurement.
{"formula": "Cs2LiFeBr6", "space_group": "Fm-3m", "property": "refractive index and optical absorption", "method": {"name": "r²SCAN+U+rVV10 by independent particles, moved to HSE06's gap, without excitons, local fields, phonons or spin–orbit coupling", "program": "dft", "known_error": "We have no test on magnets, and in our tests on 54 other crystals with direct gaps over 1.2 eV, it missed the refractive index measured below the gap by 3% on average."}, "notes": ["In a magnet one shift for all transitions is crude, and those within an ion's own shell, which colour many such crystals, are missing. Its magnetic order, with its orbitals, has less symmetry than the given structure, and so adds to any difference between polarisations. Domains, or warmth, would average that part out.", "The onsets share the error of HSE06's gap. In our tests on 44 magnetic insulators of 3d metals, HSE06 missed the measured gap, mostly an edge of absorption, by 0.7 eV on average, and was usually too wide.", "The remaining notes are on the crystal's structure and ground state.", "In our tests on five chlorides and bromides, the gap in r²SCAN with a U was up to 1.5 eV too narrow.", "r²SCAN+U+rVV10 can choose the wrong magnetic order, or give one to a crystal that really has none."], "caution": "Some of these results are doubtful; see the notes after them.", "structure": {"cell": {"a": 10.62}, "sites": [["Cs", "8c", 0.25, 0.25, 0.25], ["Li", "4a", 0, 0, 0], ["Fe", "4b", 0.5, 0.5, 0.5], ["Br", "24e", 0.2587, 0, 0]], "relaxed_in": "r²SCAN+U+rVV10 (U = 2.5 eV on Fe)", "starting_structure": "a calculated one from the Alexandria database"}, "values": {"refractive_index_at_long_wavelengths": 2.0, "electronic_permittivity": 3.98, "refractive_index_at_589_nm": 2.18, "abbe_number": null, "onset_of_direct_absorption_at_1_per_μm_eV": 2.52, "onset_above_band_gap_eV": 0.21, "onset_of_direct_absorption_at_10_per_μm_eV": 2.77, "direct_absorption_at_589_nm_per_μm": 0, "efficiency_of_an_ideal_solar_cell_0.5_μm_thick_by_direct_absorption_percent": 11.2}, "ground_state": {"method": "r²SCAN+U+rVV10", "program": "dft", "energy_above_hull_meV_per_atom": 12, "magnetic_order": "antiferromagnetic"}, "notes_on_the_results": {"notes": ["Every transition is moved up by 0.78 eV, which makes the least direct gap 2.31 eV, as in HSE06. That is also its band gap.", "The transition across r²SCAN+U+rVV10's least direct gap is forbidden or nearly so: its Kane energy 2|p|²/m is under 0.01 eV. The first transition at that point whose mean Kane energy is 1 eV or more lies 1.06 eV higher.", "The polarisations' onsets lie close together: their spread, from where one reaches 1 per μm to where all do, is 0.06 eV.", "Up to 9 eV, the mean ε₂, smoothed by 0.1 eV, has peaks of 5.2 at 3.0 eV, 2.5 at 4.7 eV, 0.54 at 6.4 eV and 5.7 at 8.5 eV.", "The mean index rises by 0.3324 from 656 to 486 nm, for an Abbe number of 3.6, which doesn't count, since the crystal absorbs at or near those wavelengths.", "Sunlight (AM1.5G) offers 8.8 mA/cm² above the band gap of 2.31 eV, of which a film 500 nm thick on a mirror, with no reflection at its front, absorbs 6.1. With only the radiative loss of a perfect absorber with that gap, a film's efficiency would be 11.2%.", "The order of its spins splits polarisations that the given structure makes alike, so the spread of the onsets is unsure, and the birefringence may owe something to that order."]}, "run_times": {"this_property": ["HSE06 single point with band energies (20 atoms, 18 k-points, bands at 5 k-points, spin-polarised): 55 s on 16 vCPUs (Intel Xeon).", "r²SCAN+U+rVV10 single point with independent-particle optics (20 atoms, 64 k-points, 194 bands, k·p interpolation between the k-points, spin-polarised): 46 s on 16 vCPUs (AMD EPYC).", "r²SCAN+U+rVV10 single point with independent-particle optics (20 atoms, 64 k-points, 1 k-point for the optics, 48 empty bands, spin-polarised): 38 s on 16 vCPUs (Intel Xeon).", "Together these used 37 vCPU-minutes."]}}